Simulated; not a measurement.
{"formula": "KTlAl2Cl8", "space_group": "R-3", "property": "spin–orbit splittings at the band edges", "method": {"name": "r²SCAN with spin–orbit coupling", "program": "dft", "known_error": "In our tests on 11 semiconductors with no atom heavier than tellurium, r²SCAN's split-off energies were typically 5% under the measured ones (in Carrier and Wei, arXiv:cond-mat/0403409), while its gaps are usually too narrow, and its spin splittings have had only one test against measurement (Sakano et al., arXiv:1205.3005)."}, "notes": ["The bands, and so the gap, were made self-consistent with spin–orbit coupling, with no atom moved.", "The crystal has an inversion, which with time reversal keeps every level twofold, so no band's spins are split.", "The ground state's gap with the coupling is from another run, whose band edges were sought in another way.", "Coordinates of k are in the reciprocal axes of the conventional cell.", "The remaining notes are on the crystal's structure and ground state.", "Without spin–orbit coupling, the gap in r²SCAN+rVV10 of a halide of Tl or Pb is typically about 10% too narrow.", "With spin–orbit coupling a gap in r²SCAN+rVV10 is usually too narrow, so it needn't be nearer the real one than the gap without."], "structure": {"cell": {"a": 6.6, "c": 26.787}, "sites": [["K", "3a", 0, 0, 0], ["Tl", "3b", 0, 0, 0.5], ["Al", "6c", 0, 0, 0.2411], ["Cl", "6c", 0, 0, 0.1613], ["Cl", "18f", -0.0003, 0.3982, 0.9347]], "relaxed_in": "r²SCAN+rVV10", "starting_structure": "a calculated one from the Alexandria database"}, "values": {"r²SCAN_gap_without_the_coupling_eV": 5.84, "r²SCAN_gap_with_the_coupling_eV": 5.21, "valence_top_at": "near k = (0.58, −0.42, 1)", "conduction_bottom_at": "near k = (0.04, 0.25, 0.42)", "valence_spin_splitting_meV": 0, "valence_spin_splitting_coefficient_α_eV_Å": 0, "conduction_spin_splitting_meV": 0, "conduction_spin_splitting_coefficient_α_eV_Å": 0}, "ground_state": {"method": "r²SCAN+rVV10", "program": "dft", "energy_above_hull_meV_per_atom": 9, "magnetic_order": "none"}, "notes_on_the_results": {"notes": ["Without the coupling, neither edge is a threefold level that lies clear of the other bands, so no split-off energy is given."]}, "run_times": {"this_property": ["r²SCAN single point, 2 runs (12 atoms): 7 s (32 k-points) and 17 s (196 k-points) on 4 vCPUs (Intel Xeon).", "r²SCAN single point with band energies, 2 runs (12 atoms, 32 k-points): 7 s (bands at 53 k-points) and 12 s (bands at 52 k-points) on 16 vCPUs (Intel Xeon).", "r²SCAN single point with band energies (12 atoms, 32 k-points, bands at 15 k-points): 10 s on 4 vCPUs (Intel Xeon).", "r²SCAN+SOC single point with band energies (12 atoms, 32 k-points, with a search for the band edges over many further k-points): 9 s on 16 vCPUs (Intel Xeon).", "Together these used 9.7 vCPU-minutes."]}}